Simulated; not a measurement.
{"formula": "Ca2TiTaO6", "space_group": "C2/m", "property": "dielectric response", "method": {"name": "r²SCAN+U (U = 1.4 eV on Ti) finite displacements for the vibrations and the Born charges, by forces and Berry phases, and HSE06 perturbation theory for the electronic permittivity, at 0 K, in its magnetic order and averaged over that order's domains", "program": "dft", "known_error": "In our tests of this method on magnetic insulators in which HSE06 gave a value, most of them with a U, the electronic permittivity was typically 5% from the measured one (12 crystals, whose mean errors reached 10%), and the static one typically 7% (15, many measured at room temperature, whose mean errors reached 21%)."}, "notes": ["Perturbation theory here doesn't take r²SCAN with spin, so the electronic permittivity is HSE06's, on the same structure.", "The indices and the reflectance, at normal incidence, hold well below the gap and above the vibrations, and the polarisability is by Clausius and Mossotti's relation. A single permittivity is a mean over directions, and the single index and the reflectance follow from the mean electronic permittivity. The principal indices are listed lowest first, and the birefringence is their spread.", "Tensors have x along a and y in the plane of a and b, and a Born tensor is that of the atom at its site's listed position, with a row for each direction of the field. An element's sites are numbered in the structure's order.", "The listed frequencies are harmonic, at Γ and transverse, with each degenerate set given once. Stability away from Γ wasn't calculated.", "The values leave out spin–orbit coupling.", "The remaining notes are on the crystal's structure and ground state.", "r²SCAN+U can choose the wrong magnetic order, or give one to a crystal that really has none.", "A U can give moments to a compound with one d electron that really has none, as it does the metal SrVO₃, and VO₂, whose ions really pair."], "caution": "Some of these results are doubtful; see the notes after them.", "values": {"static_permittivity": 35.0, "electronic_permittivity": 4.53, "ionic_permittivity": 30.4, "refractive_index": 2.13, "principal_refractive_indices": [2.073, 2.156, 2.158], "birefringence": 0.085, "reflectance_below_the_gap": 0.13, "electronic_polarisability_Å3_per_formula_unit": 15.5, "static_permittivity_tensor": [[31.7, 0, 13.2], [0, 44.9, 0], [13.2, 0, 28.3]], "electronic_permittivity_tensor": [[4.38, 0, -0.15], [0, 4.66, 0], [-0.15, 0, 4.57]], "born_charges_e": [{"site": "Ca", "mean": 2.48, "tensor": [[2.44, 0, -0.13], [0, 2.49, 0], [-0.05, 0, 2.5]]}, {"site": "Ti", "mean": 4.09, "tensor": [[4.33, 0, 1.31], [0, 3.54, 0], [0.4, 0, 4.4]]}, {"site": "Ta", "mean": 7.06, "tensor": [[6.73, 0, -0.56], [0, 7.13, 0], [0.72, 0, 7.33]]}, {"site": "O1", "mean": -2.79, "tensor": [[-3.97, 0, -1.23], [0, -1.63, 0], [-1.18, 0, -2.76]]}, {"site": "O2", "mean": -2.63, "tensor": [[-2.0, -0.69, 0.49], [-0.58, -3.1, 1.22], [0.34, 1.16, -2.8]]}], "infrared_active_frequencies_cm-1": [102, 179, 190, 232, 239, 257, 288, 295, 336, 351, 365, 377, 536, 560, 595], "permittivity_that_each_adds": [10.4, 0.91, 10.8, 0.32, 0.26, 0.17, 1.93, 1.18, 0.44, 0.59, 0.65, 0.9, 0.6, 0.77, 0.49], "other_optical_frequencies_cm-1": [113, 121, 202, 208, 229, 317, 410, 428, 457, 581, 636, 812], "highest_polar_longitudinal_frequency_cm-1": 782}, "structure": {"cell": {"a": 9.51, "b": 5.59, "c": 5.57, "beta": 126.03}, "sites": [["Ca", "4i", 0.25, 0, 0.7695], ["Ti", "2a", 0, 0, 0], ["Ta", "2d", 0, 0.5, 0.5], ["O", "4i", 0.2504, 0, 0.3496], ["O", "8j", 0.0551, 0.2539, 0.7984]], "relaxed_in": "r²SCAN+U (U = 1.4 eV on Ti)", "starting_structure": "a calculated one from the Alexandria database"}, "ground_state": {"method": "r²SCAN+U", "program": "dft", "energy_above_hull_meV_per_atom": 8, "magnetic_order": "antiferromagnetic"}, "notes_on_the_results": {"notes": ["Of the 30.4 that the ions add to the mean permittivity, 10.8 comes from the vibration at 190 cm⁻¹ (kinetic energy 60% O and 30% Ca) and 10.4 from that at 102 cm⁻¹ (50% Ca and 48% O). The polar vibrations' mean frequency, weighted by what each adds and taken over inverse squares, is 147 cm⁻¹.", "The lowest optical vibration's kinetic energy is 50% Ca and 48% O, and the highest one's 100% O.", "Where the gap without exact exchange is narrow or closed, as it is here, HSE06's electronic permittivity can be far off.", "The structure's symmetry forbids piezoelectricity.", "For comparison, the crystal was relaxed again and calculated wholly in PBEsol, with a U of 4 eV on Ti. Its volume there is 0.5% smaller. Its gap on the k-mesh is then 1.72 eV. That gives a mean electronic permittivity of 5.02 and a static one of 34.3, with the lowest vibration at 93 cm⁻¹. That relaxation, and any run in PBEsol with phonons or Berry phases, count in this record's times, but not in its values.", "The remaining notes are on the crystal's structure and ground state.", "The crystal lies 8 meV per atom above another structure of this formula, one from the Materials Project in space group P2_1/m."]}, "run_times": {"this_property": ["r²SCAN+U finite-difference Γ-point phonons with their ground state (20 atoms, 96 k-points, spin-polarised): 39 min on 16 vCPUs (Intel Xeon).", "r²SCAN+U single point with Berry-phase polarisation, 31 runs (20 atoms, 245 k-points, spin-polarised): 75 s to 3.0 min each on 16 vCPUs (Intel Xeon), summing to 64 min.", "HSE06 single point (20 atoms, 36 k-points, spin-polarised): 18 min on 16 vCPUs (Intel Xeon).", "HSE06 DFPT permittivity and Born charges with their ground state (20 atoms, 36 k-points, further k-points of its own for the field's response, spin-polarised): 24 min on 32 vCPUs (Intel Xeon).", "PBEsol+U single point, 4 runs (20 atoms, spin-polarised): from 19 s (24 k-points, light settings) to 25 s (36 k-points) on 4 vCPUs (Intel Xeon), summing to 89 s.", "PBEsol+U single point (20 atoms, 150 k-points, spin-polarised): 35 s on 16 vCPUs (Intel Xeon).", "PBEsol+U search for the lowest filling of the orbitals, 2 runs (20 atoms, 12 k-points, spin-polarised, light settings): 11 to 62 s each on 4 vCPUs (Intel Xeon).", "PBEsol+U relaxation (20 atoms, 36 k-points, spin-polarised, 6 steps): 19 s on 16 vCPUs (Intel Xeon).", "PBEsol+U single point with band energies, 3 runs (20 atoms, 150 k-points, spin-polarised): from 39 s (bands at 17 k-points) to 63 s (bands at 147 k-points) on 16 vCPUs (Intel Xeon), summing to 2.6 min.", "PBEsol+U DFPT Γ-point phonons, permittivity and Born charges with their ground state (20 atoms, 64 k-points, 64-point k-mesh for the field's response in a reduced basis, spin-polarised): 70 min on 16 vCPUs (Intel Xeon).", "Together these used 65 vCPU-hours."]}}